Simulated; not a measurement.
{"material": "amorphous SiO₂/largely crystalline HfO₂ with an oxide layer of 75% B and 25% Ag", "family": "dipole layers between amorphous silica and largely crystalline hafnia", "design": {"dopant": "Ag", "codopant": "B", "share": 75}, "added_cations_1e14_per_cm2": {"Ag": 1.81, "B": 5.44}, "method": "Learned potentials made this structure. NEP89 quenched the two films, and PET-MAD relaxed them, and then, with every mass set to 25 u, melted the middle of the stack at 5000 K, held it at 3200 K for 4.5 ps, cooled it to 1400 K in 9 ps and then to 100 K, and relaxed it. r²SCAN at 500 eV (PAW, Γ point, dipole correction) then relaxed it for up to 12 steps, towards 0.12 eV/Å. Atoms tagged 0 stayed where the potentials put them, and those tagged 2 moved as one body. The undoped stacks' and crystalline oxides' values were calculated beforehand in the DFT code, with the same PAW files. A threshold shift is the vacuum step of a blank, which is the same stack with a layer of HfO₂, less this stack's.", "check_against_measurements": "This method missed its check: for six elements, differences between mean shifts were 0.32 V off, where 0.25 was allowed and predicting no change gives 0.44. That supports a large change's direction, and not its size. The other quantities are unchecked. No measured shift was compared for Ag. No measured shift was compared for B.", "limits": "There is no silicon channel, gate metal or fixed charge, and the layer was put at the interface by hand. The potentials have no explicit long-range electrostatics. PET-MAD's energies favour large dipoles more than r²SCAN's do, so it probably exaggerates differences between layers. The slab's free faces can set its gap. The melt's height is fixed by an assumed volume for each oxide, which the added thickness mostly repeats.", "note": "This is one small glass. Its step scatters from glass to glass by 0.6 to 1.2 V, depending on the layer, so only the mean of many is a prediction. A state's shares are as the DFT code divides it among the atoms, and another division would give other shares.", "zero_of_the_shifts": "The blank only adds HfO₂ to HfO₂, which should shift nothing, yet its vacuum step lies 0.26 ± 0.05 V from that of the stack with no layer, for an unknown cause. So the zero of these shifts is unsure by about that much, and those from the blank were mostly more negative than the measured ones.", "threshold_shift_of_all_cells_V": {"mean": -0.613, "standard_error": 0.095, "cells": 127, "mean_from_the_stack_with_no_layer": -0.352}, "r2SCAN": {"vacuum_step_hafnia_less_silica_eV": -0.779, "slab_gap_eV": 3.523, "highest_filled_state_shares": {"Si": 0.01, "O": 0.45, "Hf": 0.02, "B": 0.0, "Ag": 0.52}, "lowest_empty_state_shares": {"Si": 0.0, "O": 0.39, "Hf": 0.6, "B": 0.0, "Ag": 0.0}, "threshold_shift_V": -0.847, "largest_force_left_eV_per_angstrom": 0.428, "dopants": {"Ag": {"effective_coordination_number": 3.03, "oxygen_bond_angstrom": 2.281, "share_of_its_oxygens_on_Si": 0.43, "share_of_its_oxygens_on_Hf": 0.71}, "B": {"effective_coordination_number": 3.15, "oxygen_bond_angstrom": 1.391, "share_of_its_oxygens_on_Si": 0.41, "share_of_its_oxygens_on_Hf": 0.47}}, "Si_O_Si_bridges": 44, "oxygens_on_one_Si": 8, "O_O_bonds": 0}, "structure_from_the_learned_potentials": {"cell_angstrom": [10.5, 10.5, 29.0], "elements": "Si Si O O Si O O Si O Si Si Si O O O O Si Si O O O O Si O O O O O Si O Si O O O O O Si O Si O Si O O O O O O O O O Si O Si Si Si Si O Si O O O O O Si Si O O O O O O Si O O O O O O Hf O O O O O Hf O O Hf O Hf O O Hf O O O Hf Hf O Hf Hf O O Hf O O O O Hf Hf O Hf Hf Hf O O O O Hf O O O O O O O Hf O Hf Hf O O Hf O O O O Hf Hf Hf O Hf O O O O B B O O O O B O O O O B Ag Ag B B", "tags": "100111101110010111010010101001011010100111000111111010001110000100111010112212212112222221111121121222211212222121211112221111112122212121211122111111111111111111", "positions_angstrom": [[6.8, 3.253, 14.418], [10.06, 7.42, 6.489], [2.42, 7.739, 7.627], [3.634, 8.063, 9.923], [0.017, 0.695, 13.108], [0.858, 3.446, 9.734], [6.264, 5.496, 10.204], [6.4, 3.985, 7.035], [5.773, 10.38, 11.072], [2.569, 1.641, 12.117], [8.189, 2.238, 11.867], [7.18, 6.887, 6.182], [9.618, 8.591, 7.54], [4.122, 1.374, 12.517], [2.889, 2.609, 8.551], [0.771, 9.374, 9.915], [1.908, 4.155, 10.79], [7.644, 4.687, 9.804], [6.654, 5.325, 6.092], [0.996, 5.424, 11.219], [2.307, 5.9, 5.831], [6.117, 7.909, 5.452], [5.724, 5.847, 11.706], [0.992, 3.598, 7.025], [3.506, 4.336, 10.287], [8.722, 7.001, 5.623], [9.902, 7.538, 11.197], [6.251, 1.048, 8.599], [8.091, 9.01, 7.905], [5.224, 4.484, 12.405], [3.432, 8.661, 8.477], [2.187, 0.93, 10.712], [3.684, 9.448, 14.981], [0.709, 1.144, 8.472], [7.851, 3.561, 10.983], [4.889, 4.062, 7.604], [9.947, 5.936, 11.235], [2.571, 5.163, 8.306], [4.986, 8.916, 6.077], [1.852, 7.89, 11.866], [1.596, 0.16, 9.417], [10.393, 9.814, 12.294], [0.806, 8.001, 5.584], [0.138, 6.085, 7.249], [6.625, 2.439, 6.454], [5.662, 10.011, 13.852], [7.941, 1.091, 10.775], [7.077, 6.331, 12.49], [1.587, 1.071, 13.255], [9.025, 5.514, 9.96], [3.427, 8.003, 11.504], [2.778, 10.134, 8.47], [0.51, 8.672, 11.351], [1.266, 2.675, 8.36], [3.678, 4.028, 8.671], [6.469, 0.862, 6.974], [4.523, 6.898, 11.926], [4.917, 10.447, 12.456], [7.263, 2.234, 13.216], [7.447, 4.266, 8.234], [7.717, 10.283, 6.918], [4.834, 8.659, 7.683], [3.55, 8.438, 5.39], [6.863, 0.257, 9.932], [1.484, 5.181, 7.08], [7.299, 7.582, 7.668], [2.196, 3.211, 12.071], [7.691, 9.466, 9.4], [9.7, 1.933, 12.418], [5.354, 0.035, 6.049], [3.757, 9.37, 12.242], [2.321, 7.546, 6.012], [10.043, 0.426, 14.625], [2.641, 4.329, 19.924], [3.671, 4.381, 23.559], [6.116, 7.875, 23.606], [5.892, 10.138, 18.411], [6.436, 6.123, 21.794], [7.553, 0.875, 22.074], [10.14, 0.973, 19.608], [3.715, 6.12, 21.598], [5.776, 8.635, 15.865], [0.38, 9.207, 18.898], [8.97, 9.623, 21.598], [7.554, 4.374, 22.08], [8.924, 7.875, 23.555], [3.67, 0.876, 23.55], [2.304, 7.872, 22.076], [6.111, 0.87, 23.599], [3.264, 5.636, 15.987], [3.044, 2.177, 17.941], [5.16, 0.911, 20.119], [9.027, 9.72, 19.412], [7.05, 3.009, 15.968], [8.918, 0.877, 23.551], [7.289, 6.257, 17.905], [1.684, 7.952, 18.167], [10.218, 6.123, 23.183], [1.66, 4.565, 16.379], [2.305, 4.374, 22.08], [4.969, 9.621, 23.178], [6.435, 2.625, 21.792], [1.19, 9.624, 21.796], [6.635, 8.27, 17.649], [3.603, 5.119, 14.086], [6.115, 4.37, 23.61], [7.601, 0.875, 19.753], [8.963, 2.628, 21.598], [4.967, 6.122, 23.186], [2.301, 0.875, 22.079], [3.714, 2.631, 21.6], [8.816, 5.976, 19.339], [7.556, 7.873, 22.08], [1.357, 0.883, 18.43], [1.186, 6.122, 21.789], [0.161, 6.448, 18.327], [2.832, 9.679, 17.988], [8.078, 7.866, 19.922], [9.272, 2.844, 19.448], [8.922, 4.381, 23.556], [3.718, 9.621, 21.594], [1.184, 2.624, 21.789], [2.636, 0.814, 20.036], [5.114, 7.798, 19.078], [0.498, 2.767, 18.21], [5.009, 5.049, 16.678], [1.248, 4.622, 18.438], [2.659, 7.856, 19.946], [10.217, 9.622, 23.185], [4.122, 6.11, 19.585], [0.866, 7.871, 23.606], [0.86, 0.875, 23.608], [4.966, 2.623, 23.185], [5.145, 4.452, 19.275], [0.865, 4.371, 23.606], [7.696, 4.342, 19.972], [3.674, 7.874, 23.548], [4.128, 9.68, 19.515], [10.216, 2.624, 23.183], [4.156, 2.618, 19.515], [5.129, 3.305, 14.353], [6.612, 4.152, 17.691], [6.44, 9.622, 21.786], [8.964, 6.125, 21.598], [10.295, 4.506, 19.91], [0.59, 0.382, 16.698], [2.539, 8.839, 15.382], [4.569, 4.332, 13.588], [8.308, 9.235, 17.64], [2.821, 6.11, 18.072], [8.673, 3.969, 17.797], [2.528, 7.628, 16.077], [0.483, 10.382, 15.48], [7.599, 4.654, 14.093], [1.311, 9.354, 15.052], [9.29, 5.432, 12.653], [6.02, 2.217, 18.43], [5.075, 9.333, 14.936], [4.036, 2.463, 16.082], [9.94, 3.796, 15.918], [7.988, 5.482, 13.074], [6.258, 0.913, 19.121]]}, "structure_after_r2SCAN": {"cell_angstrom": [10.5, 10.5, 29.0], "elements": "Si Si O O Si O O Si O Si Si Si O O O O Si Si O O O O Si O O O O O Si O Si O O O O O Si O Si O Si O O O O O O O O O Si O Si Si Si Si O Si O O O O O Si Si O O O O O O Si O O O O O O Hf O O O O O Hf O O Hf O Hf O O Hf O O O Hf Hf O Hf Hf O O Hf O O O O Hf Hf O Hf Hf Hf O O O O Hf O O O O O O O Hf O Hf Hf O O Hf O O O O Hf Hf Hf O Hf O O O O B B O O O O B O O O O B Ag Ag B B", "tags": "100111101110010111010010101001011010100111000111111010001110000100111010112212212112222221111121121222211212222121211112221111112122212121211122111111111111111111", "positions_angstrom": [[6.94, 3.365, 14.474], [10.06, 7.42, 6.489], [2.42, 7.739, 7.627], [3.636, 8.133, 9.943], [0.056, 0.648, 13.152], [0.864, 3.436, 9.741], [6.269, 5.431, 10.184], [6.4, 3.985, 7.035], [5.708, 10.333, 11.008], [2.594, 1.624, 12.111], [8.249, 2.234, 11.887], [7.18, 6.887, 6.182], [9.618, 8.591, 7.54], [4.147, 1.356, 12.487], [2.889, 2.609, 8.551], [0.748, 9.422, 9.958], [1.906, 4.139, 10.81], [7.671, 4.663, 9.799], [6.654, 5.325, 6.092], [0.994, 5.414, 11.22], [2.307, 5.9, 5.831], [6.117, 7.909, 5.452], [5.721, 5.818, 11.674], [0.992, 3.598, 7.025], [3.496, 4.321, 10.285], [8.722, 7.001, 5.623], [9.918, 7.537, 11.154], [6.251, 1.048, 8.599], [8.091, 9.01, 7.905], [5.288, 4.445, 12.398], [3.432, 8.661, 8.477], [2.229, 0.932, 10.695], [3.866, 9.826, 15.086], [0.709, 1.144, 8.472], [7.94, 3.524, 10.946], [4.889, 4.062, 7.604], [9.946, 5.938, 11.209], [2.571, 5.163, 8.306], [4.986, 8.916, 6.077], [1.863, 7.916, 11.87], [1.603, 0.168, 9.419], [10.381, 9.736, 12.402], [0.806, 8.001, 5.584], [0.138, 6.085, 7.249], [6.625, 2.439, 6.454], [5.811, 10.128, 13.813], [7.878, 1.059, 10.856], [7.058, 6.412, 12.407], [1.642, 0.98, 13.233], [9.039, 5.517, 9.924], [3.441, 7.995, 11.523], [2.778, 10.134, 8.47], [0.508, 8.673, 11.371], [1.266, 2.675, 8.36], [3.678, 4.028, 8.671], [6.469, 0.862, 6.974], [4.469, 6.806, 11.849], [4.955, 10.438, 12.45], [7.426, 2.343, 13.283], [7.447, 4.266, 8.234], [7.717, 10.283, 6.918], [4.834, 8.659, 7.683], [3.55, 8.438, 5.39], [6.846, 0.249, 9.938], [1.484, 5.181, 7.08], [7.299, 7.582, 7.668], [2.191, 3.185, 12.084], [7.704, 9.479, 9.396], [9.765, 1.848, 12.382], [5.354, 0.035, 6.049], [3.85, 9.278, 12.374], [2.321, 7.546, 6.012], [10.189, 0.467, 14.722], [2.876, 4.654, 19.96], [3.885, 4.694, 23.596], [6.331, 8.189, 23.643], [6.086, 10.433, 18.455], [6.65, 6.437, 21.831], [7.767, 1.189, 22.111], [10.357, 1.259, 19.636], [3.93, 6.434, 21.635], [5.942, 8.895, 15.916], [0.582, 9.654, 18.619], [9.184, 9.936, 21.634], [7.768, 4.688, 22.117], [9.138, 8.189, 23.592], [3.884, 1.19, 23.586], [2.519, 8.186, 22.113], [6.326, 1.184, 23.636], [3.543, 5.848, 16.024], [3.328, 2.407, 18.019], [5.366, 1.206, 20.181], [9.244, 10.046, 19.424], [7.299, 3.152, 16.004], [9.132, 1.191, 23.588], [7.546, 6.542, 17.945], [1.906, 8.26, 18.126], [10.432, 6.437, 23.22], [2.023, 4.77, 16.502], [2.519, 4.688, 22.117], [5.184, 9.935, 23.215], [6.649, 2.939, 21.829], [1.404, 9.938, 21.833], [6.84, 8.561, 17.698], [3.797, 5.192, 14.142], [6.329, 4.684, 23.647], [7.802, 1.129, 19.807], [9.178, 2.942, 21.635], [5.181, 6.435, 23.223], [2.516, 1.189, 22.116], [3.929, 2.945, 21.636], [9.052, 6.325, 19.39], [7.77, 8.187, 22.117], [1.589, 1.156, 18.451], [1.4, 6.436, 21.826], [0.388, 6.813, 18.353], [3.07, 9.985, 17.977], [8.308, 8.194, 19.954], [9.551, 3.167, 19.527], [9.136, 4.694, 23.593], [3.932, 9.934, 21.63], [1.399, 2.937, 21.826], [2.819, 1.092, 20.068], [5.332, 8.096, 19.134], [0.816, 3.076, 18.392], [5.278, 5.23, 16.688], [1.491, 4.96, 18.444], [2.823, 8.202, 19.954], [10.431, 9.936, 23.222], [4.332, 6.408, 19.634], [1.081, 8.185, 23.643], [1.075, 1.189, 23.644], [5.181, 2.937, 23.222], [5.379, 4.773, 19.311], [1.079, 4.685, 23.643], [7.937, 4.683, 20.0], [3.888, 8.188, 23.585], [4.324, 9.989, 19.545], [10.43, 2.938, 23.22], [4.393, 2.935, 19.566], [5.272, 3.332, 14.4], [6.85, 4.401, 17.759], [6.655, 9.936, 21.823], [9.178, 6.439, 21.634], [10.511, 4.88, 19.924], [1.092, 1.232, 16.434], [2.798, 9.13, 15.547], [4.704, 4.356, 13.631], [8.473, 9.58, 17.674], [3.08, 6.435, 18.103], [8.873, 4.058, 17.838], [2.876, 7.862, 16.086], [0.791, 10.763, 15.566], [7.539, 4.83, 14.089], [1.496, 9.584, 15.502], [9.253, 5.463, 12.609], [6.248, 2.512, 18.508], [5.245, 9.581, 14.98], [4.149, 2.599, 16.103], [9.696, 2.729, 16.18], [7.958, 5.58, 13.038], [6.462, 1.196, 19.18]]}, "run_times": ["melt and quench of 2 cells with the learned potential PET-MAD, 64 runs (162 atoms): 2,825 to 5,617 s each on 4 vCPUs (AMD EPYC, Intel Xeon).", "r²SCAN relaxation, 127 runs (162 atoms): 125 to 1,172 s each on 16 vCPUs (AMD EPYC, Intel Xeon).", "HSE06 single point, 4 runs (162 atoms): 470 to 717 s each on 16 vCPUs (AMD EPYC, Intel Xeon)."]}